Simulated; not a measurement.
{"formula": "Ca2ScVO6", "space_group": "P2_1/c", "property": "elastic stiffness", "method": {"name": "r²SCAN, from the stresses under strains of about 1% with the atoms relaxed, at 0 K", "program": "dft", "known_error": "In our tests of r²SCAN on semiconductors and insulators without moments, the bulk modulus was typically 6% from the measured one (167 crystals), and the shear modulus 4%, mostly too high (57)."}, "notes": ["The constants are the independent ones, in Voigt's notation, with x along a and y in the plane of a and b.", "The first three moduli are a polycrystal's, as Hill's means of Reuss's and Voigt's bounds, and they give the sound speeds and the Debye temperature. The hydrostatic bulk modulus is a single crystal's, in the limit of zero pressure. The minimum conductivity is Cahill's estimate of what vibrations alone would carry in the same solid fully disordered, at high temperature, and isn't the crystal's.", "An elastically stable crystal can still have unstable vibrations.", "The remaining notes are on the crystal's structure and ground state.", "In our tests on thirteen oxides of pentavalent V, the gap in r²SCAN was from 13% narrower than the measured one to 30% wider, and more often wider."], "values": {"bulk_modulus_GPa": 175, "shear_modulus_GPa": 97.6, "young_modulus_GPa": 247, "poisson_ratio": 0.26, "elastically_stable": true, "elastic_constants_GPa": {"C11": 286, "C12": 131, "C13": 103, "C22": 296, "C23": 102, "C33": 320, "C44": 109, "C55": 93.7, "C66": 101, "C15": 0.2, "C25": 7.2, "C35": -10.7, "C46": 6.0}, "density_g_per_cm3": 3.97, "hydrostatic_bulk_modulus_GPa": 175, "bulk_modulus_bounds_GPa": [175, 175], "shear_modulus_bounds_GPa": [96.7, 98.4], "universal_anisotropy_index": 0.09, "bulk_over_shear_modulus": 1.79, "young_moduli_along_x_y_z_GPa": [217, 225, 268], "linear_compressibilities_along_x_y_z_per_TPa": [1.96, 1.86, 1.91], "longitudinal_sound_speed_km_per_s": 8.76, "transverse_sound_speed_km_per_s": 4.96, "mean_sound_speed_km_per_s": 5.51, "debye_temperature_K": 730, "minimum_lattice_thermal_conductivity_W_per_m_K": 2.1}, "structure": {"cell": {"a": 5.381, "b": 5.513, "c": 9.353, "beta": 124.89}, "sites": [["Ca", "4e", 0.2607, 0.0487, 0.7495], ["Sc", "2a", 0, 0, 0], ["V", "2d", 0.5, 0, 0.5], ["O", "4e", 0.1796, 0.024, 0.2638], ["O", "4e", 0.2626, 0.6943, 0.0427], ["O", "4e", 0.3545, 0.2199, 0.0462]], "relaxed_in": "r²SCAN", "starting_structure": "a calculated one from the Alexandria database"}, "ground_state": {"method": "r²SCAN", "program": "dft", "energy_above_hull_meV_per_atom": 59, "magnetic_order": "none"}, "run_times": {"this_property": ["r²SCAN relaxation in a fixed cell for the elastic constants, 9 runs (20 atoms, 90 k-points): from 8 s (3 steps) to 42 s (5 steps) on 16 vCPUs (AMD EPYC), summing to 2.4 min."]}}